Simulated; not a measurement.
{"formula": "SeF4", "space_group": "P2_12_12_1", "property": "relaxed structure and formation energy", "method": {"name": "r²SCAN+rVV10", "program": "dft", "known_error": "On crystals of molecules or chains in our tests, it missed measured formation enthalpies by 0.07 eV per atom and volumes by 3% on average; but in 131 F-rich crystals, r²SCAN+rVV10, mostly without a U, made every volume smaller than the measured one, by 6% on average. Its competing phases and elements may have used any of our builds. Put on one zero, their energies agreed within 0.13 meV per atom in nine of ten, but about one magnetic run in fifty ended in another state."}, "notes": ["A learned potential took the relaxation's first steps, and DFT finished it. No distortion of lower symmetry was looked for, except any that an order of spins or orbitals brings, so the crystal may be unstable against one.", "The hull is built from a list of measured and predicted phases of these elements, in the same method. Most of those were relaxed by a learned potential and then loosely by DFT, which in a few left the potential's cell as it was.", "The cohesive energy is relative to free atoms, and not to free molecules.", "A label such as F1 counts that element's sites, in the structure's order.", "The formation energy is relative to trigonal Se and F₂ molecules.", "In a crystal of molecules, the gap in r²SCAN+rVV10 was typically 35 to 45% narrower than by G₀W₀ in our tests."], "values": {"formation_energy_eV_per_atom": -1.834, "energy_above_hull_meV_per_atom": 0, "cohesive_energy_eV_per_atom": 3.08, "band_gap_eV": 4.98, "gap_is_direct": false, "least_direct_gap_eV": 5.06, "density_g_per_cm3": 3.54, "volume_Å3_per_atom": 14.54, "magnetic_order": "none", "dimensions_of_bonding": 0, "is_polar": false, "nearest_neighbours_Å": {"Se–F": 1.7}, "neighbours": {"Se": "4 F (2 at 1.70, 1 at 1.83 and 1 at 1.84 Å)", "F1": "1 Se at 1.84 Å", "F2": "1 Se at 1.70 Å", "F3": "1 Se at 1.83 Å", "F4": "1 Se at 1.70 Å"}, "lowest_mixture_of_other_formulas": [{"formula": "SeF6", "space_group": "Pnma", "share_of_atoms": 0.84, "formation_energy_eV_per_atom": -1.802, "structure_is_by_analogy": true}, {"formula": "SeF", "space_group": "P1", "share_of_atoms": 0.16, "formation_energy_eV_per_atom": -1.113, "structure_is_from": "Alexandria"}], "energy_above_that_mixture_meV_per_atom": -143}, "structure": {"cell": {"a": 4.683, "b": 5.396, "c": 11.505}, "sites": [["Se", "4a", 0.1628, 0.0894, 0.125], ["F", "4a", 0.0266, 0.801, 0.1902], ["F", "4a", 0.0601, 0.9328, 0.72], ["F", "4a", 0.1417, 0.6502, 0.5603], ["F", "4a", 0.1822, 0.0932, 0.5225]], "relaxed_in": "r²SCAN+rVV10", "before_relaxation": {"source": "a calculated one from the Materials Project", "space_group": "P2_12_12_1", "cell": {"a": 4.992, "b": 5.559, "c": 11.081}, "sites": [["Se", "4a", 0.1514, 0.1028, 0.1228], ["F", "4a", 0.0253, 0.8221, 0.1905], ["F", "4a", 0.0814, 0.9194, 0.7189], ["F", "4a", 0.1709, 0.6409, 0.5531], ["F", "4a", 0.2062, 0.0736, 0.5139]]}}, "notes_on_the_results": {"notes": ["The strongest bonds, judged by their lengths, form separate SeF₄ groups, and the shortest contact between those is Se–F at 2.57 Å.", "Another structure of this formula, in space group P2_12_12_1 too, lies 1 meV per atom above the crystal, which counts as a tie, and its volume is about 2% smaller.", "No moments survive from a start with parallel spins.", "The band gap is indirect, from Γ to a point near k = (0, 0.28, 0). The least direct gap lies at a point near k = (0, 0.14, 0). Here k is in the reciprocal axes of the conventional cell."]}, "run_times": {"relaxation_and_ground_state": ["r²SCAN+rVV10 single point (20 atoms, 32 k-points, spin-polarised): 31 s on 4 vCPUs (Intel Xeon 6975P-C).", "r²SCAN+rVV10 relaxation (20 atoms, 32 k-points, 13 steps): 37 s on 4 vCPUs (AMD EPYC 9R45).", "r²SCAN+rVV10 relaxation (20 atoms, 144 k-points, 2 steps): 10 s on 16 vCPUs (AMD EPYC).", "r²SCAN+rVV10 single point with band energies, 4 runs (20 atoms, 40 k-points): from 21 s (bands at 11 k-points) to 40 s (bands at 6 k-points) on 4 vCPUs, summing to 1.8 min.", "Together these used 15 vCPU-minutes."]}}